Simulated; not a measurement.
{"formula": "Gd2CuZnAs2O2", "space_group": "P-4m2", "property": "relaxed structure and formation energy", "method": {"name": "r²SCAN", "program": "dft", "known_error": "On compounds other than oxides and halides in our tests, it missed measured formation enthalpies by 0.06 eV per atom and volumes by 1.6% on average. Its competing phases and elements may have used any of our builds. Put on one zero, their energies agreed within 0.13 meV per atom in nine of ten, but about one magnetic run in fifty ended in another state."}, "notes": ["A learned potential took the relaxation's first steps, and DFT finished it. No distortion of lower symmetry was looked for, except any that an order of spins or orbitals brings, so the crystal may be unstable against one.", "The hull is built from a list of measured and predicted phases of these elements, in the same method. Most of those were relaxed by a learned potential and then loosely by DFT, which in a few left the potential's cell as it was.", "In our tests the cohesive energies of 22 transition metals missed by 0.4 eV per atom on average, and a compound carries its elements' errors in proportion.", "The states at the Fermi level are averaged over about 0.1 eV.", "A label such as O1 counts that element's sites, in the structure's order.", "Our list of phases has no other structure of this formula, so none was compared.", "r²SCAN binds monovalent Cu in oxides too weakly against divalent Cu and the metal, by about 0.1 eV for each Cu atom in our test against measurement. So it makes Cu₂O unstable against CuO and Cu, though the real one is stable.", "r²SCAN can choose the wrong magnetic order in a metal."], "values": {"formation_energy_eV_per_atom": -1.935, "energy_above_hull_meV_per_atom": 0, "cohesive_energy_eV_per_atom": 5.04, "band_gap_eV": 0.0, "states_at_fermi_level_per_eV_per_atom": 0.17, "unenhanced_sommerfeld_coefficient_mJ_per_K2_per_mol_of_atoms": 0.41, "density_g_per_cm3": 7.58, "volume_Å3_per_atom": 17.13, "magnetic_order": "antiferromagnetic", "kind_of_order_is_decided_in_this_method": true, "net_moment_μB_per_formula_unit": 0.0, "dimensions_of_bonding": 3, "is_polar": false, "nearest_neighbours_Å": {"Gd–O": 2.27, "Cu–As": 2.5, "Zn–As": 2.5}, "neighbours": {"Gd": "4 O at 2.27 Å and 4 As at 3.28 Å [GdO₄As₄ square antiprism]", "Cu": "4 As at 2.50 Å and 4 Zn at 2.75 Å [CuAs₄ tetrahedron, angles 102 to 113°]", "Zn": "4 As at 2.50 Å and 4 Cu at 2.75 Å [ZnAs₄ tetrahedron, angles 102 to 113°]", "As": "2 Cu at 2.50 Å, 2 Zn at 2.50 Å and 4 Gd at 3.28 Å", "O1": "4 Gd at 2.27 Å", "O2": "4 Gd at 2.27 Å"}, "shortest_distances_of_other_pairs_Å": {"Gd–Gd": 3.6, "Gd–Cu": 3.88, "Gd–Zn": 3.88, "Cu–Cu": 3.89, "Zn–Zn": 3.89}, "lowest_mixture_of_other_formulas": [{"formula": "GdZnAsO", "space_group": "P4/nmm", "share_of_atoms": 0.429, "formation_energy_eV_per_atom": -2.002, "structure_is_from": "the Materials Project"}, {"formula": "Gd2CuAs3O", "space_group": "Pnma", "share_of_atoms": 0.25, "formation_energy_eV_per_atom": -1.593, "structure_is_by_analogy": true}, {"formula": "Gd2O3", "space_group": "Ia-3", "share_of_atoms": 0.179, "formation_energy_eV_per_atom": -3.722, "structure_is_from": "the Materials Project"}, {"formula": "Cu", "share_of_atoms": 0.089}, {"formula": "ZnAs2", "space_group": "P2_1/c", "share_of_atoms": 0.054, "formation_energy_eV_per_atom": -0.223, "structure_is_from": "the Materials Project"}], "energy_above_that_mixture_meV_per_atom": -2}, "structure": {"cell": {"a": 3.895, "c": 9.033}, "sites": [["Gd", "2g", 0, 0.5, 0.3719], ["Cu", "1a", 0, 0, 0], ["Zn", "1b", 0.5, 0.5, 0], ["As", "2g", 0, 0.5, 0.8262], ["O", "1c", 0.5, 0.5, 0.5], ["O", "1d", 0, 0, 0.5]], "relaxed_in": "r²SCAN", "before_relaxation": {"source": "a calculated one from the Open Quantum Materials Database", "space_group": "P-4m2", "cell": {"a": 3.903, "c": 9.03}, "sites": [["Gd", "2g", 0, 0.5, 0.3728], ["Cu", "1a", 0, 0, 0], ["Zn", "1b", 0.5, 0.5, 0], ["As", "2g", 0, 0.5, 0.8232], ["O", "1c", 0.5, 0.5, 0.5], ["O", "1d", 0, 0, 0.5]]}}, "notes_on_the_results": {"notes": ["Through its 4 As and 4 O, Gd shares faces with 4 Gd, edges with 4 Gd, 2 Cu and 2 Zn, and corners with 4 Gd, 4 Cu and 4 Zn. Through its 4 As, Cu shares edges with 4 Gd and 4 Zn, and corners with 8 Gd and 4 Cu (Cu–As–Cu 102°). Through its 4 As, Zn shares edges with 4 Gd and 4 Cu, and corners with 8 Gd and 4 Zn (Zn–As–Zn 102°).", "The formation energy is relative to ferromagnetic hcp Gd, fcc Cu, hcp Zn, black As (not its usual form) and O₂ molecules.", "Its electrons could fill whole bands, but these overlap the next by at least 1.40 eV."]}, "run_times": {"relaxation_and_ground_state": ["The learned potential PET-OMat, first guess at the structure, which DFT may not use (8 atoms): 11 s on 4 vCPUs (Intel Xeon).", "r²SCAN single point, 7 runs (spin-polarised): from 12 s (8 atoms, 64 k-points) to 33 s (8 atoms, 768 k-points) on 4 vCPUs (AMD EPYC), summing to 2.8 min.", "r²SCAN single point, 4 runs (spin-polarised): from 26 s (32 atoms, 64 k-points, light settings) to 66 s (16 atoms, 384 k-points) on 16 vCPUs (Intel Xeon), summing to 2.8 min.", "r²SCAN relaxation (8 atoms, 294 k-points, spin-polarised, 6 steps): 21 s on 16 vCPUs (Intel Xeon).", "r²SCAN single point with band energies (16 atoms, 384 k-points, bands at 167 k-points, spin-polarised): 2.3 min on 16 vCPUs (Intel Xeon).", "Together these used 1.7 vCPU-hours."]}}